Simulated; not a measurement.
{"formula": "V5Si3", "space_group": "I4/mcm", "property": "relaxed structure and ground state", "method": {"name": "vdW-DF3-opt2", "program": "VASP 6.6.1", "in_general": "The crystal is relaxed with density functional theory in VASP, a plane-wave PAW code, using vdW-DF3-opt2, a nonlocal van der Waals functional, with spin. DFT starts from a learned potential's guess (PET-MAD or PET-OMat) where that lies near the starting structure, and from the starting structure too where the guess goes far. A few collinear magnetic orders are tried wherever a moment survives, and the relaxation keeps the starting symmetry unless such an order lowers it. All this is at 0 K, for perfectly ordered crystals, without zero-point energy, spin–orbit coupling or a Hubbard U. VASP gives the energies, forces and stresses, and our own optimiser moves the atoms and the cell, with the stress corrected for the finite cutoff."}, "values": {"volume_Å3_per_atom": 12.85, "density_g_per_cm3": 5.47, "formation_energy_eV_per_atom": -0.573, "band_gap_eV": 0.0, "magnetic_order": "none"}, "structure": {"cell": {"a": 9.354, "c": 4.701}, "sites": [["V", "4b", 0, 0.5, 0.25], ["V", "16k", 0.0747, 0.2251, 0], ["Si", "4a", 0, 0, 0.25], ["Si", "8h", 0.1659, 0.6659, 0]], "relaxed_in": "vdW-DF3-opt2", "starting_structure": "a measured one from the Crystallography Open Database", "before_relaxation": {"space_group": "I4/mcm", "cell": {"a": 9.429, "c": 4.756}, "sites": [["V", "4b", 0, 0.5, 0.25], ["V", "16k", 0.074, 0.223, 0], ["Si", "4a", 0, 0, 0.25], ["Si", "8h", 0.17, 0.67, 0]]}}, "measured": ["Measured at an unlisted temperature: a = 9.429 Å and c = 4.756 Å (Acta Chemica Scandinavica 9, 1107, 1955; COD 1539602). The relaxed volume is 2.7% smaller. In the measured cell, the relaxed fractional coordinates put every atom within 0.06 Å of its measured place."], "notes_on_the_results": {"notes": ["Relaxed V₅Si₃: space group I4/mcm, 16 atoms in the primitive cell, 12.85 Å³ per atom, 5.47 g/cm³", "Neighbours: V1 has 10 V (2 at 2.35 and 8 at 2.91 Å) and 4 Si at 2.49 Å. V2 has 6 Si at 2.47 to 2.70 Å and 9 V at 2.65 to 3.14 Å. Si1 has 2 Si at 2.35 Å and 8 V at 2.51 Å. Si2 has 10 V (2 at 2.47, 4 at 2.49 and 4 at 2.70 Å).", "Formation energy: −0.573 eV per atom, from bcc V (space group Im-3m) and Si (space group Fd-3m).", "Magnetism: no moments. No lower state came from starting with parallel or opposed spins.", "Band gap (vdW-DF3-opt2): none, so it is a metal. The density of states at the Fermi level, averaged over about 0.1 eV, is 0.64 per eV per atom."]}, "run_times": {"this_calculation": ["VASP, vdW-DF3-opt2 single point, 16 runs: from 55 s (16 atoms, 24 k-points, spin-polarised, light settings) to 8.3 min (32 atoms, 80 k-points, spin-polarised, light settings) on 32 vCPUs, summing to 52 min.", "The learned potential PET-OMat, finite-difference Hessian to precondition DFT's relaxation (16 atoms): 6 s on 4 vCPUs (AMD EPYC).", "VASP, vdW-DF3-opt2 relaxation (16 atoms, 160 k-points, 3 steps): 3.1 min on 32 vCPUs (AMD EPYC).", "VASP, vdW-DF3-opt2 single point with band energies (16 atoms, 320 k-points, bands at 82 k-points): 5.2 min on 32 vCPUs (AMD EPYC).", "Together these used 32 vCPU-hours."]}}